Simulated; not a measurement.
{"formula": "CsRbK2H4", "space_group": "I4/mmm", "property": "spin–orbit splittings at the band edges", "method": {"name": "r²SCAN with spin–orbit coupling", "program": "dft", "known_error": "In our tests on 11 semiconductors with no atom heavier than tellurium, r²SCAN's split-off energies were typically 5% under the measured ones (in Carrier and Wei, arXiv:cond-mat/0403409), while its gaps are usually too narrow, and its spin splittings have had only one test against measurement (Sakano et al., arXiv:1205.3005)."}, "notes": ["The bands, and so the gap, were made self-consistent with spin–orbit coupling, with no atom moved.", "The crystal has an inversion, which with time reversal keeps every level twofold, so no band's spins are split.", "Coordinates of k are in the reciprocal axes of the conventional cell.", "The remaining notes are on the crystal's structure and ground state.", "The gap in r²SCAN+rVV10 is typically 20 to 30% too narrow, by our tests."], "values": {"r²SCAN_gap_without_the_coupling_eV": 2.71, "r²SCAN_gap_with_the_coupling_eV": 2.7, "valence_top_at": "zone-boundary point k = (0.5, 0.5, 0)", "conduction_bottom_at": "zone-boundary point k = (0.5, 0.5, 0)", "valence_spin_splitting_meV": 0, "valence_spin_splitting_coefficient_α_eV_Å": 0, "conduction_spin_splitting_meV": 0, "conduction_spin_splitting_coefficient_α_eV_Å": 0}, "structure": {"cell": {"a": 5.927, "c": 11.826}, "sites": [["Cs", "2a", 0, 0, 0], ["Rb", "2b", 0, 0, 0.5], ["K", "4d", 0, 0.5, 0.25], ["H", "4c", 0, 0.5, 0], ["H", "4e", 0, 0, 0.2589]], "relaxed_in": "r²SCAN+rVV10", "starting_structure": "a calculated one from the Alexandria database"}, "ground_state": {"method": "r²SCAN+rVV10", "program": "dft", "energy_above_hull_meV_per_atom": 31, "magnetic_order": "none"}, "notes_on_the_results": {"notes": ["Without the coupling, neither edge is a threefold level that lies clear of the other bands, so no split-off energy is given."]}, "run_times": {"this_property": ["r²SCAN single point, 2 runs (8 atoms): 5 s (75 k-points) and 6 s (200 k-points) on 4 vCPUs (Intel Xeon).", "r²SCAN single point with band energies, 3 runs (8 atoms, 75 k-points): from 10 s (bands at 13 k-points) to 14 s (bands at 51 k-points) on 4 vCPUs (AMD EPYC), summing to 35 s.", "r²SCAN+SOC single point with band energies (8 atoms, 75 k-points, with a search for the band edges over many further k-points): 6 s on 16 vCPUs (Intel Xeon).", "Together these used 4.7 vCPU-minutes."]}}